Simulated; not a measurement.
{"formula": "ScTaGe", "space_group": "I4/mmm", "property": "Bader charges", "method": {"name": "r²SCAN, with Bader's analysis of the density", "program": "our DFT code", "known_error": "In our tests on over 100 crystals, our DFT code's and VASP's mean charges of an element differed by 0.01 e in the median, and by about 0.3 e at most, in perchlorates, where our DFT code's match a calculation with all the electrons."}, "notes": ["A Bader charge is not an oxidation state: in a salt it's usually smaller, and in an alloy it also counts how the atoms share the space.", "Our own script averages the atoms' charges, and gives any maximum of the density on a bond between two like atoms of a non-metal or metalloid to those atoms.", "Electrons between the atoms, as in an electride, count as an atom's unless the density has a maximum there.", "The values leave out spin–orbit coupling."], "caution": "The crystal's structure or ground state is in some doubt; see the notes after the results.", "values": {"mean_charges_e": {"Sc": 1.51, "Ta": 0.3, "Ge": -1.82}, "mean_basin_volumes_Å3": {"Sc": 12.0, "Ta": 17.9, "Ge": 26.8}}, "structure": {"cell": {"a": 3.902, "c": 14.898}, "sites": [["Sc", "4e", 0, 0, 0.1744], ["Ta", "4c", 0, 0.5, 0], ["Ge", "4e", 0, 0, 0.3661]], "relaxed_in": "r²SCAN", "starting_structure": "a calculated one from the Alexandria database"}, "ground_state": {"method": "r²SCAN", "program": "our DFT code", "energy_above_hull_meV_per_atom": 23, "magnetic_order": "antiferromagnetic", "kind_of_order_is_decided_in_this_method": false}, "notes_on_the_results": {"notes": ["The remaining notes are on the crystal's structure and ground state.", "The crystal lies 23 meV per atom above another structure of this formula, one from OQMD in space group P4/nmm.", "The magnetic order is undecided, since the lowest states are too close to rank with confidence. DFT often gives a metal weak moments that the real one lacks, so this one's may not be real."]}, "run_times": {"this_property": ["Our DFT code, r²SCAN single point with Bader charges (12 atoms, 392 k-points, spin-polarised): 26 s on 16 vCPUs (AMD EPYC)."]}}